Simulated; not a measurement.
{"formula": "ScPt2Zn2", "space_group": "P2_1/m", "property": "plasma frequency and Fermi velocity", "method": {"name": "r²SCAN", "program": "The DFT code and BoltzTraP2 26.3.1", "known_error": "In our tests on 28 metals, its plasma frequencies missed the measured ones by 13% in the median and were mostly too high, most of all in the magnets Fe and FeSn, at 1.7 and 2.6 times the measured."}, "notes": ["BoltzTraP2 interpolated the bands from 994 irreducible k-points. The sums over the Fermi surface are at 300 K, without spin–orbit coupling. The plasma frequency is Drude's, unscreened. All electrons are taken to have one mean free path λ, which isn't calculated. Correlations that make electrons heavier are left out."], "values": {"plasma_frequency_eV": 4.66, "rms_fermi_velocity_1e5_m_per_s": 5.85, "resistivity_times_mean_free_path_1e-16_ohm_m2": 14.1, "lowest_plasma_frequency_eV": 3.84, "highest_plasma_frequency_eV": 5.48, "resistivity_times_mean_free_path_along_best_axis_1e-16_ohm_m2": 10.6, "resistivity_times_mean_free_path_along_worst_axis_1e-16_ohm_m2": 20.0}, "structure": {"cell": {"a": 4.836, "b": 4.588, "c": 7.358, "beta": 108.43}, "sites": [["Sc", "2e", 0.0742, 0.25, 0.2981], ["Pt", "2e", 0.6674, 0.25, 0.4749], ["Pt", "2e", 0.8543, 0.25, 0.8963], ["Zn", "2e", 0.2953, 0.25, 0.7056], ["Zn", "2e", 0.4477, 0.25, 0.0804]], "relaxed_in": "r²SCAN", "starting_structure": "a calculated one from the Alexandria database"}, "ground_state": {"method": "r²SCAN", "program": "dft", "energy_above_hull_meV_per_atom": 50, "magnetic_order": "none"}, "notes_on_the_results": {"notes": ["The plasma frequency is 5.48 eV along b, 4.52 at 10° from the normal to the bc plane and 3.84 at 10° from c, with a root mean square of 4.66. On their own k-mesh, these sums have 0.38 states per eV and atom at the Fermi level.", "The resistivity times λ is 10.6 × 10⁻¹⁶ Ω m² along b, 14.6 at 11° from the normal to the bc plane and 20.0 at 11° from c, with a harmonic mean of 14.1."]}, "run_times": {"this_property": ["r²SCAN single point with band energies, 5 runs (10 atoms, 288 k-points): from 12 s (bands at 144 k-points) to 23 s (bands at 994 k-points) on 16 vCPUs (AMD EPYC), summing to 92 s.", "BoltzTraP2, band interpolation and Boltzmann transport, 3 runs (10 atoms, 6 bands): from 5 s (144 irreducible k-points) to 7 s (994 irreducible k-points) on 4 vCPUs (Intel Xeon), summing to 17 s.", "Together these used 26 vCPU-minutes."]}}